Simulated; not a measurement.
{"formula": "Nb3Al", "space_group": "Pm-3n", "property": "relaxed structure and ground state", "method": {"name": "r²SCAN+D3", "program": "dft", "in_general": "The crystal is relaxed with density functional theory in a plane-wave PAW code, using r²SCAN+D3, with spin. That is r²SCAN, a meta-GGA functional, with the D3(BJ) correction for dispersion forces. DFT starts from a learned potential's guess (PET-MAD or PET-OMat) where that lies near the starting structure, and from the starting structure too where the guess goes far. A few collinear magnetic orders are tried wherever a moment survives, and the relaxation keeps the starting symmetry unless such an order lowers it. All this is at 0 K, for perfectly ordered crystals, without zero-point energy, spin–orbit coupling or a Hubbard U. D3 adds an attraction between pairs of atoms, whose strength goes by their elements and their numbers of neighbours. It is used with Becke–Johnson damping and without its three-body term. D4 has one, but its pair terms differ too, since they depend on charges and have other fitted numbers. In the binding between layers, chains or molecules, that difference outweighed the triples in about half of 38 crystals that we compared. For some elements the pairs' strength can change abruptly with the number of neighbours, which put steps of up to 75 meV per atom in the energies of their measured crystals as we scaled the cells. Such steps turned up with Cr, Mn, Fe, Co, Ni, Ge, Mo, Tc, Ru, Pd, In, Sn, W, Re, Tl and Pb, though seldom with some of them."}, "structure": {"cell": {"a": 5.155}, "sites": [["Nb", "6c", 0.25, 0, 0.5], ["Al", "2a", 0, 0, 0]], "relaxed_in": "r²SCAN+D3", "starting_structure": "a calculated one from the Materials Project", "before_relaxation": {"space_group": "Pm-3n", "cell": {"a": 5.207}, "sites": [["Nb", "6c", 0.25, 0, 0.5], ["Al", "2a", 0, 0, 0]]}}, "values": {"volume_Å3_per_atom": 17.13, "density_g_per_cm3": 7.41, "formation_energy_eV_per_atom": -0.221, "band_gap_eV": 0.0, "magnetic_order": "none"}, "notes_on_the_results": {"notes": ["Relaxed Nb₃Al: space group Pm-3n, 8 atoms in the primitive cell, 17.13 Å³ per atom, 7.41 g/cm³", "Neighbours: Nb has 10 Nb (2 at 2.58 and 8 at 3.16 Å) and 4 Al at 2.88 Å. Al has 12 Nb at 2.88 Å [icosahedron].", "Formation energy: −0.221 eV per atom, from bcc Nb (space group Im-3m) and fcc Al (space group Fm-3m).", "Magnetism: no moments. No lower state came from starting with parallel or opposed spins. The first, coarse run had moments, which died in the relaxation.", "Band gap (r²SCAN+D3): none, so it is a metal. The density of states at the Fermi level, averaged over about 0.1 eV, is 1.59 per eV per atom."]}, "run_times": {"this_calculation": ["r²SCAN+D3 single point, 9 runs: from 4 s (8 atoms, 256 k-points, light settings) to 15 s (16 atoms, 128 k-points, spin-polarised, light settings) on 4 vCPUs (AMD EPYC), summing to 64 s.", "r²SCAN+D3 single point, 2 runs (16 atoms, 128 k-points, spin-polarised, light settings): 7 to 8 s each on 16 vCPUs.", "r²SCAN+D3 relaxation, 2 runs (8 atoms, 7×7×7 k-mesh, spin-polarised): 8 s (6 steps) and 13 s (5 steps) on 16 vCPUs (Intel Xeon).", "r²SCAN+D3 single point with band energies, 2 runs (8 atoms, 500 k-points, bands at 78 k-points): 7 to 10 s each on 4 vCPUs (AMD EPYC).", "s-dftd3, D3 dispersion energies at several volumes (8 atoms): 1 s on 4 vCPUs (AMD EPYC).", "Together these used 15 vCPU-minutes."]}}